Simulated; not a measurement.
{"formula": "IrSeCl", "space_group": "P3m1", "property": "Mössbauer parameters", "of": {"nucleus": "193Ir"}, "method": {"name": "r²SCAN+rVV10", "program": "dft", "known_error": "These runs use's own PAW data, which differ from the ground state's."}, "notes": ["Spin–orbit coupling is left out, which can move the gradients at and beside Ir. In our tests it moved some heavy elements' by next to nothing, and Bi's in Bi₂Se₃ by over half.", "The remaining notes are on the crystal's structure and ground state.", "In our tests on compounds of Rh, Ir, Pd, Pt or Au with oxygen or a halogen, the gap in r²SCAN+rVV10 was typically 30 to 50% narrower than HSE06's, which may itself be too wide.", "With spin–orbit coupling a gap in r²SCAN+rVV10 is usually too narrow, so it needn't be nearer the real one than the gap without."], "structure": {"cell": {"a": 3.564, "c": 5.739}, "sites": [["Ir", "1a", 0, 0, 0], ["Se", "1b", "1/3", "2/3", 0.2178], ["Cl", "1c", "2/3", "1/3", 0.7426]], "relaxed_in": "r²SCAN+rVV10", "starting_structure": "a calculated one from the Alexandria database"}, "values": {"sites": {"Ir": {"isomer_shift_mm_per_s": -0.96, "quadrupole_splitting_mm_per_s": -0.1, "Vzz_1e21_V_per_m2": -0.65, "asymmetry": 0, "Vzz_axis": "along c"}}}, "ground_state": {"method": "r²SCAN+rVV10", "program": "dft", "energy_above_hull_meV_per_atom": 28, "magnetic_order": "none"}, "notes_on_the_results": {"notes": ["The parameters are for atoms at rest. Velocities are for the γ ray of 73 keV. The splitting has the sign of eQVzz, for the ground level's tabulated quadrupole moment Q of +751 mb (Stone, IAEA, INDC(NDS)-0833, 2021).", "By Löwdin's projections in the DFT code, Ir's d orbitals hold 7.91 electrons, and dxy + dx²−y² − (dxz + dyz)/2 − dz² is −0.01, with z along the axis of Vzz. These counts move charge from anions to cations, so they compare only between sites with like neighbours, and to about 0.03 electron. A positive imbalance makes Vzz more positive, but uneven p orbitals, which aren't counted, often outweigh it.", "The isomer shift is against Ir metal, from the density at the nucleus by a straight line that is fitted to the measured shifts of 7 sites. So few sites make the known error itself unsure, and five of them are complex ions, which we calculated in salts of our own choice."]}, "run_times": {"this_property": ["r²SCAN+rVV10 single point with electric field gradients (3 atoms, 756 k-points): 16 s on 4 vCPUs (Intel Xeon).", "r²SCAN+rVV10 single point (3 atoms, 756 k-points): 13 s on 4 vCPUs (Intel Xeon).", "Together these used 1.9 vCPU-minutes."]}}